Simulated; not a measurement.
{"formula": "Ca3MnO4", "space_group": "C2/m", "property": "magnetocrystalline anisotropy and orbital moments", "method": {"name": "r²SCAN with spin–orbit coupling, in the projected form, by second variation", "program": "dft", "known_error": "On insulators with first-row d³ or high-spin d⁵ ions in our tests, it missed the measured anisotropy by up to 0.35 meV per magnetic atom. On eight of those in the DFT code, second variation missed by up to 0.13 meV, which was half of that crystal's measured value, and gave the wrong sign for one with a tiny anisotropy. r²SCAN has no unique form for spins that can tilt. On 60 random magnets with small cells, in the DFT code but with older PAW data and coarser k-meshes, the spin–orbit part in its multicollinear form, which we trust less, differed from the projected form's by a median of 21%, and had the other sign for 6. In the projected form, second variation came within 10% of self-consistent runs for 56 of the 58 of those that had both."}, "notes": ["The anisotropy is for 0 K, and includes the dipolar energy. We haven't tested the orbital moments against measurements.", "An element's sites are numbered as they come in the structure.", "The remaining notes are on the crystal's structure and ground state.", "In our tests on oxides of divalent Mn or Ni, the gap in r²SCAN with a U was mostly too narrow, by up to 1.8 eV.", "r²SCAN+U can choose the wrong magnetic order, or give one to a crystal that really has none."], "caution": "Some of these results are doubtful; see the notes after them.", "structure": {"cell": {"a": 11.007, "b": 3.331, "c": 5.77, "beta": 99.89}, "sites": [["Ca", "2a", 0, 0, 0], ["Ca", "4i", 0.2489, 0, 0.7458], ["Mn", "2d", 0, 0.5, 0.5], ["O", "4i", 0.1198, 0, 0.3805], ["O", "4i", 0.3754, 0, 0.131]], "relaxed_in": "r²SCAN+U (U = 1.7 eV on Mn)", "starting_structure": "a calculated one from the Materials Project"}, "values": {"anisotropy_constant_MJ_per_m3": 0.013, "anisotropy_energy_meV_per_magnetic_atom": 0.0085, "easy_axis": "[0.18 −0.03 1]", "hard_axis": "[0.02 1 0]", "direction_is_clear_of_the_known_error": false, "orbital_moments_μB": {"spins along [0.18 −0.03 1]": {"Mn": 0.002}, "spins along [1 −0.20 −0.35]": {"Mn": 0.002}}}, "ground_state": {"method": "r²SCAN+U", "program": "dft", "energy_above_hull_meV_per_atom": 20, "magnetic_order": "antiferromagnetic"}, "notes_on_the_results": {"notes": ["In the calculated order, spins are opposed in all of the Mn–Mn pairs at 3.33 Å. The real crystal's pattern can be another.", "Spin–orbit coupling is added to the collinear state by second variation. In r²SCAN the spin moments within atomic spheres are Mn ±4.30, O2 ±0.04 μB. This calculation leaves out the U, so its moments and gap differ from the ground state's. Without spin–orbit coupling, and on a rough k-mesh, the gap is about 2.8 eV.", "The easiest direction comes out as [0.18 −0.03 1]. Spins along [1 −0.20 −0.35] cost 0.0085 meV per magnetic atom more, and along [0.02 1 0], the hardest, 0.0868. The barrier between the first two is K = 0.0131 MJ/m³. K is less than semilocal functionals usually miss by in an insulator, so which direction is easier isn't settled. The order has less symmetry than the crystal, and this is for the domain whose spins are reversed by the shortest step along [110] and kept by that along [1 −1 0].", "In meV per magnetic atom, the energy along [1 −0.20 −0.35] less that along [0.18 −0.03 1] is made of +0.0013 from spin–orbit coupling in second variation and +0.0072 from the dipolar fields between the atoms (without a sample's shape). Half the change in each element's spin–orbit energy is Ca +0.0003, Mn +0.0019, O −0.0009. That splits what two elements cause together equally between them, and would add up to the first part if second order were exact.", "Orbital moments are means over a site's atoms, projected on orthogonalised (Löwdin) atomic orbitals, in second variation, and positive where parallel to the atom's spin.", "The dipolar part is summed over the spin density of the run without spin–orbit coupling. It leaves out each atom's field on itself, taking an atom to be all the points that lie nearest to it. With touching spheres as the atoms, it would be +0.0076 meV per magnetic atom, in place of +0.0072.", "In its projected form, r²SCAN sees the spin density only along the direction that is being tested, so a tilt of the spins away from that direction has no exchange field.", "The finest k-mesh has 384 points, with a smearing of 0.05 eV. The directions are compared by their free energies at that smearing. The PAW data and the cutoff, of 594 eV, are the defaults of the DFT code."]}, "run_times": {"this_property": ["r²SCAN single point (16 atoms, 48 k-points, spin-polarised): 40 s on 4 vCPUs (Intel Xeon).", "NumPy and SciPy, dipolar sum over the spin density: 15 s on 4 vCPUs (Intel Xeon).", "r²SCAN single point with force-theorem magnetic anisotropy, continued from the converged state (16 atoms, 48 k-points, 384-point k-mesh for the non-self-consistent bands, spin-polarised): 6.2 min on 4 vCPUs (Intel Xeon).", "Together these used 29 vCPU-minutes."]}}